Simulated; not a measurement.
{"material": "NbCrN on AlAs(001)", "family": "metallic compounds on III–V and II–VI semiconductors", "design": {"semiconductor": "AlAs", "face": "(001)", "contact": "NbCrN"}, "name": "NbCrN on AlAs(001)", "semiconductor": "AlAs", "semiconductor_face": "(001)", "contact": "NbCrN", "contact_structure": "relaxed from COD 1528599", "contact_space_group": "P4/nmm", "spin": "none, so any magnetic order is left out", "terminating_element": null, "segregated_element": null, "method": "Periodic cells of alternating semiconductor and contact, each with two interfaces and its own orientation of the contact, which takes the strain. The learned potential PET-MAD chose each cell's endings and arrangement. Our DFT code then relaxed all but the semiconductor's middle in r²SCAN (PAW, 480 eV). A barrier joins r²SCAN's Fermi level to the bulk's HSE06 band edges through the electrostatic potential in that middle, with spin–orbit coupling in the valence edge. It and the interface energy are means of the cell's two interfaces. The interface energy is against the bulk semiconductor and the strained contact, whose strain energy is the learned potential's, at the chemical potentials given, and against the pure element for any added atoms. A relaxation has settled once its forces are under 0.12 eV/Å and the next step promises under 0.03 eV, or once they are under 0.35 eV/Å and two steps have gained under 0.03 eV.", "check_against_measurements": {"summary": "This method failed its comparison with measurements on such contacts. Against 47 published barriers of cleanly laid contacts on III–V crystals, nearly all pure metals and two on an antimony-covered face, it was 0.30 eV off (root mean square), and 0.19 eV too low on average. The difference between two contacts on one crystal was 0.22 eV off, which is worse than the 0.17 eV of predicting none, though the difference between two semiconductors under one metal did beat that. These compounds, the ordered alloys and interface energies are unchecked. So these values are this method's, and aren't known to be a real contact's.", "properties": {}}, "notes": ["with one cell, the barrier is that of the arrangement found, and another search could give a different one", "arsenic's chemical potential is against its layers as r²SCAN relaxed them, which lie much further apart than in grey arsenic", "every interface is clean and at 0 K; the search lets the outer 3 to 4 Å of each crystal mix, which for a reactive metal can take up most or all of the contact, as that may be only 11 Å thick", "the search is short and can miss the lowest arrangement, and the barriers have no image lowering or band bending", "the k-mesh is shifted to leave out the zone's centre, so states at a band's very edge aren't sampled; a negative barrier means that the Fermi level lies in the band, and its size is rough", "VASP supplied the band edges' small steps from the k-mesh to the true extrema, and the spin–orbit shift"], "caution": "Some of these results are doubtful; see the notes after them.", "electron_barrier_eV": 0.89, "hole_barrier_eV": 1.1, "hse06_band_gap_eV": 1.99, "interface_energy_J_per_m2": 0.61, "values_are": "means over the cells", "cells_without_a_result": 0, "barrier_standard_error_eV": 0.14, "barrier_standard_error_is": "from the 0.14 eV by which such a contact's cells usually scatter", "chemical_potentials_against_the_elements_eV": {"Al": -0.63, "As": -0.63, "Nb": -0.89, "Cr": -0.89, "N": -0.89}, "cells": [{"contact_face": "(001)", "contact_strains_percent": [-0.6, -0.6], "area_angstrom2": 80.6, "formula": "Al40As45Cr36N55Nb54", "electron_barrier_eV": 0.89, "hole_barrier_eV": 1.1, "interface_energy_J_per_m2": 0.61, "rough_electron_barriers_at_the_semiconductors_upper_and_lower_faces_from_the_field_in_its_middle_eV": [0.83, 0.95], "k_mesh": [4, 4, 1], "largest_force_eV_per_angstrom": 0.04, "relaxation_settled": true, "thickest_mixed_layer_angstrom": 0.0, "contact_atoms": 145, "contact_atoms_over_3.6_angstrom_from_the_semiconductors": 108, "structure_from_the_learned_potential": {"lattice_angstrom": [[4.014, 8.028, 0.0], [-8.028, 4.014, 0.0], [3.928, 0.2, 44.856]], "species": ["Nb", "Nb", "Nb", "Nb", "Nb", "Nb", "Nb", "Nb", "Nb", "N", "N", "N", "N", "N", "N", "N", "N", "N", "N", "N", "N", "N", "N", "N", "Nb", "N", "Nb", "N", "N", "Nb", "Nb", "Nb", "Nb", "Nb", "Nb", "Nb", "As", "As", "As", "As", "As", "Al", "Al", "Al", "Al", "Al", "As", "As", "As", "As", "As", "Al", "Al", "Al", "Al", "Al", "As", "As", "As", "As", "As", "Al", "Al", "Al", "Al", "Al", "As", "As", "As", "As", "As", "Al", "Al", "Al", "Al", "Al", "As", "As", "As", "As", "As", "Al", "Al", "Al", "Al", "Al", "As", "As", "As", "As", "As", "Al", "Al", "Al", "Al", "Al", "As", "As", "As", "As", "As", "Al", "Al", "Al", "Al", "Al", "As", "As", "As", "As", "As", "Al", "Al", "Al", "Al", "Al", "As", "As", "As", "As", "As", "N", "Nb", "Nb", "Nb", "Nb", "Nb", "Nb", "Nb", "Nb", "N", "N", "Nb", "N", "N", "N", "N", "N", "N", "N", "N", "N", "N", "N", "N", "N", "N", "N", "N", "Nb", "Nb", "Nb", "Nb", "Nb", "Nb", "Nb", "Nb", "Nb", "Cr", "Cr", "Cr", "Cr", "Cr", "Cr", "Cr", "Cr", "Cr", "Cr", "Cr", "Cr", "Cr", "Cr", "Cr", "Cr", "Cr", "Cr", "Nb", "Nb", "Nb", "Nb", "Nb", "Nb", "Nb", "Nb", "Nb", "N", "N", "N", "N", "N", "N", "N", "N", "N", "N", "N", "N", "N", "N", "N", "N", "N", "N", "Nb", "Nb", "Nb", "Nb", "Nb", "Nb", "Nb", "Nb", "Nb", "Cr", "Cr", "Cr", "Cr", "Cr", "Cr", "Cr", "Cr", "Cr", "Cr", "Cr", "Cr", "Cr", "Cr", "Cr", "Cr", "Cr", "Cr"], "cartesian_positions_angstrom": [[-0.636, 3.372, -16.277], [-3.367, 4.674, -16.275], [-0.691, 10.042, -16.272], [0.701, 6.031, -16.271], [-1.979, 7.401, -16.25], [1.99, 8.673, -16.251], [-6.016, 6.029, -16.266], [-3.286, 11.41, -16.251], [-4.731, 8.678, -16.249], [1.331, 4.011, -16.083], [-5.333, 4.032, -16.085], [-3.994, 6.691, -16.027], [-0.008, 1.352, -16.029], [-2.662, 2.667, -16.004], [-1.341, 5.376, -16.004], [0.006, 8.035, -15.998], [-2.713, 9.373, -15.973], [2.723, 6.699, -15.971], [-0.722, 10.03, -14.058], [0.731, 6.047, -14.053], [-3.361, 4.65, -14.004], [-0.645, 3.394, -14.005], [-3.201, 11.468, -13.979], [-4.814, 8.62, -13.973], [-2.737, 2.638, -13.836], [-6.016, 6.034, -13.866], [-1.268, 5.408, -13.832], [-2.002, 7.405, -13.843], [2.013, 8.671, -13.842], [-4.091, 6.678, -13.79], [0.086, 1.369, -13.792], [2.72, 6.681, -13.715], [-2.711, 9.396, -13.714], [0.003, 8.038, -13.336], [-5.169, 3.954, -13.126], [1.158, 4.096, -13.124], [-4.012, 10.071, -11.434], [-0.084, 6.053, -11.401], [0.081, 10.026, -11.401], [-4.136, 5.838, -11.326], [0.127, 2.216, -11.326], [2.015, 5.916, -10.001], [-2.014, 10.134, -9.995], [-1.92, 2.073, -9.943], [-2.092, 5.949, -9.94], [-6.021, 6.017, -9.828], [2.026, 8.002, -8.628], [-2.025, 8.049, -8.625], [-2.007, 4.011, -8.46], [1.999, 4.023, -8.458], [-6.012, 4.002, -8.455], [0.002, 8.028, -7.182], [-3.984, 8.05, -7.106], [3.984, 8.006, -7.106], [-4.009, 4.0, -7.042], [-0.004, 4.028, -7.044], [0.002, 9.998, -5.688], [-4.009, 6.039, -5.683], [-4.014, 10.034, -5.673], [-0.005, 1.989, -5.683], [-0.002, 6.057, -5.689], [2.007, 6.021, -4.257], [-2.007, 2.007, -4.257], [-2.007, 6.021, -4.257], [-2.007, 10.034, -4.257], [-6.021, 6.021, -4.257], [2.007, 8.028, -2.838], [-2.007, 4.014, -2.838], [-2.007, 8.028, -2.838], [-6.021, 4.014, -2.838], [2.007, 4.014, -2.838], [-4.014, 8.028, -1.419], [4.014, 8.028, -1.419], [0.0, 4.014, -1.419], [0.0, 8.028, -1.419], [-4.014, 4.014, -1.419], [-4.014, 10.034, 0.0], [0.0, 2.007, 0.0], [0.0, 6.021, 0.0], [-4.014, 2.007, 0.0], [-4.014, 6.021, 0.0], [-2.007, 6.021, 1.419], [-2.007, 10.034, 1.419], [-6.021, 6.021, 1.419], [2.007, 6.021, 1.419], [-2.007, 2.007, 1.419], [-2.007, 8.028, 2.838], [-6.021, 4.014, 2.838], [2.007, 4.014, 2.838], [2.007, 8.028, 2.838], [-2.007, 4.014, 2.838], [0.0, 4.014, 4.257], [0.0, 8.028, 4.257], [-4.014, 4.014, 4.257], [-4.014, 8.028, 4.257], [0.0, 0.0, 4.257], [-0.037, 6.021, 5.682], [-4.011, 2.016, 5.679], [-4.032, 6.009, 5.673], [-3.972, 10.036, 5.671], [0.01, 2.006, 5.713], [2.017, 6.005, 7.01], [-2.022, 2.049, 7.103], [-2.056, 5.987, 7.11], [-1.974, 10.068, 7.124], [-5.997, 5.993, 7.139], [2.039, 8.001, 8.41], [-2.128, 8.022, 8.493], [1.981, 4.043, 8.487], [-5.914, 4.007, 8.628], [-2.005, 4.02, 8.621], [-0.03, 7.745, 9.654], [0.003, 0.084, 9.882], [-4.129, 8.219, 9.974], [0.054, 3.979, 9.99], [-3.921, 4.131, 10.184], [-4.213, 10.27, 11.378], [0.124, 1.967, 11.413], [-0.092, 5.987, 11.45], [-4.087, 6.295, 11.496], [0.074, 9.174, 11.556], [-3.597, 3.017, 11.643], [1.788, 7.515, 13.147], [-6.068, 5.06, 13.258], [-2.098, 6.202, 13.414], [-3.455, 3.523, 13.538], [-3.494, 10.324, 13.849], [-0.728, 2.15, 13.91], [-4.716, 7.499, 13.928], [0.56, 4.968, 13.937], [-5.491, 2.98, 13.961], [-0.114, 0.2, 13.961], [-0.756, 8.88, 13.966], [-1.468, 4.224, 13.971], [-2.736, 8.211, 13.989], [2.548, 5.581, 14.047], [-2.711, 1.506, 14.086], [1.288, 2.873, 14.09], [-4.073, 5.472, 14.136], [-0.078, 6.93, 14.153], [-4.758, 7.572, 16.094], [-2.088, 6.232, 16.115], [-3.43, 10.23, 16.107], [-3.435, 3.523, 16.122], [0.567, 4.876, 16.106], [-0.746, 2.226, 16.13], [-6.118, 4.897, 16.159], [-0.756, 8.933, 16.154], [1.921, 7.57, 16.178], [-5.452, 2.937, 16.338], [-0.092, 0.199, 16.362], [-1.468, 4.241, 16.351], [2.575, 5.599, 16.356], [-4.093, 5.525, 16.362], [-2.739, 1.527, 16.379], [-2.744, 8.213, 16.371], [1.271, 2.856, 16.38], [-0.079, 6.913, 16.394], [-4.764, 7.57, 18.121], [-2.091, 6.228, 18.151], [0.582, 4.892, 18.127], [-6.105, 4.89, 18.167], [-3.428, 3.554, 18.15], [-0.752, 2.221, 18.141], [-3.428, 10.245, 18.132], [-0.754, 8.917, 18.148], [1.929, 7.569, 18.181], [-2.761, 8.242, 19.403], [-0.085, 6.896, 19.414], [2.596, 5.555, 19.405], [-4.094, 5.561, 19.408], [-1.418, 4.22, 19.407], [1.254, 2.89, 19.405], [-5.436, 2.881, 19.408], [-2.758, 1.552, 19.414], [-0.08, 0.207, 19.415], [-4.766, 7.569, 21.147], [-2.089, 6.23, 21.15], [0.587, 4.89, 21.15], [-6.104, 4.892, 21.152], [-3.426, 3.553, 21.154], [-0.75, 2.217, 21.154], [-3.427, 10.242, 21.153], [-0.753, 8.906, 21.154], [1.925, 7.567, 21.155], [-2.759, 8.234, 21.453], [-0.082, 6.897, 21.458], [2.593, 5.559, 21.455], [-4.097, 5.559, 21.456], [-1.421, 4.222, 21.456], [1.256, 2.883, 21.455], [-5.434, 2.885, 21.458], [-2.758, 1.545, 21.461], [-0.082, 0.207, 21.461], [-4.766, 7.569, 23.501], [-2.091, 6.23, 23.496], [0.585, 4.891, 23.502], [-6.106, 4.892, 23.506], [-3.428, 3.554, 23.503], [-0.753, 2.216, 23.504], [-3.429, 10.244, 23.503], [-0.754, 8.906, 23.503], [1.924, 7.568, 23.506], [-2.76, 8.239, 23.806], [-0.081, 6.901, 23.806], [2.592, 5.562, 23.811], [-4.1, 5.562, 23.806], [-1.421, 4.224, 23.806], [1.256, 2.886, 23.811], [-5.435, 2.888, 23.812], [-2.76, 1.547, 23.812], [-0.083, 0.21, 23.814], [-4.77, 7.568, 25.548], [-2.088, 6.232, 25.538], [0.594, 4.896, 25.549], [-6.098, 4.894, 25.556], [-3.432, 3.555, 25.552], [-0.75, 2.214, 25.55], [-3.426, 10.25, 25.55], [-0.745, 8.909, 25.552], [1.922, 7.57, 25.557], [-2.755, 8.235, 26.775], [-0.077, 6.901, 26.815], [2.596, 5.567, 26.829], [-4.098, 5.561, 26.814], [-1.418, 4.227, 26.774], [1.256, 2.881, 26.829], [-5.426, 2.887, 26.832], [-2.764, 1.548, 26.831], [-0.08, 0.21, 26.817]]}, "structure_relaxed_in_r2scan": {"lattice_angstrom": [[4.014, 8.028, 0.0], [-8.028, 4.014, 0.0], [3.904, 0.212, 44.688]], "species": ["Nb", "Nb", "Nb", "Nb", "Nb", "Nb", "Nb", "Nb", "Nb", "N", "N", "N", "N", "N", "N", "N", "N", "N", "N", "N", "N", "N", "N", "N", "Nb", "N", "Nb", "N", "N", "Nb", "Nb", "Nb", "Nb", "Nb", "Nb", "Nb", "As", "As", "As", "As", "As", "Al", "Al", "Al", "Al", "Al", "As", "As", "As", "As", "As", "Al", "Al", "Al", "Al", "Al", "As", "As", "As", "As", "As", "Al", "Al", "Al", "Al", "Al", "As", "As", "As", "As", "As", "Al", "Al", "Al", "Al", "Al", "As", "As", "As", "As", "As", "Al", "Al", "Al", "Al", "Al", "As", "As", "As", "As", "As", "Al", "Al", "Al", "Al", "Al", "As", "As", "As", "As", "As", "Al", "Al", "Al", "Al", "Al", "As", "As", "As", "As", "As", "Al", "Al", "Al", "Al", "Al", "As", "As", "As", "As", "As", "N", "Nb", "Nb", "Nb", "Nb", "Nb", "Nb", "Nb", "Nb", "N", "N", "Nb", "N", "N", "N", "N", "N", "N", "N", "N", "N", "N", "N", "N", "N", "N", "N", "N", "Nb", "Nb", "Nb", "Nb", "Nb", "Nb", "Nb", "Nb", "Nb", "Cr", "Cr", "Cr", "Cr", "Cr", "Cr", "Cr", "Cr", "Cr", "Cr", "Cr", "Cr", "Cr", "Cr", "Cr", "Cr", "Cr", "Cr", "Nb", "Nb", "Nb", "Nb", "Nb", "Nb", "Nb", "Nb", "Nb", "N", "N", "N", "N", "N", "N", "N", "N", "N", "N", "N", "N", "N", "N", "N", "N", "N", "N", "Nb", "Nb", "Nb", "Nb", "Nb", "Nb", "Nb", "Nb", "Nb", "Cr", "Cr", "Cr", "Cr", "Cr", "Cr", "Cr", "Cr", "Cr", "Cr", "Cr", "Cr", "Cr", "Cr", "Cr", "Cr", "Cr", "Cr"], "cartesian_positions_angstrom": [[-0.61, 3.369, -16.228], [-3.401, 4.667, -16.228], [-0.683, 10.036, -16.196], [0.684, 6.027, -16.196], [-1.961, 7.399, -16.191], [1.965, 8.662, -16.192], [-6.02, 6.023, -16.148], [-3.28, 11.394, -16.216], [-4.745, 8.683, -16.217], [1.336, 4.016, -15.973], [-5.346, 4.018, -15.971], [-3.978, 6.707, -15.992], [-0.034, 1.329, -15.992], [-2.634, 2.686, -15.979], [-1.378, 5.348, -15.978], [0.002, 8.032, -15.917], [-2.724, 9.358, -15.932], [2.726, 6.703, -15.933], [-0.73, 10.013, -14.003], [0.733, 6.048, -14.002], [-3.374, 4.642, -13.969], [-0.636, 3.393, -13.969], [-3.205, 11.459, -13.947], [-4.821, 8.617, -13.948], [-2.747, 2.634, -13.807], [-6.019, 6.024, -13.82], [-1.264, 5.4, -13.804], [-1.99, 7.409, -13.855], [1.993, 8.652, -13.855], [-4.061, 6.683, -13.743], [0.049, 1.352, -13.743], [2.712, 6.656, -13.658], [-2.71, 9.405, -13.659], [0.002, 8.031, -13.329], [-5.223, 3.96, -13.163], [1.212, 4.074, -13.162], [-4.014, 10.036, -11.358], [-0.062, 5.994, -11.38], [0.063, 10.065, -11.38], [-4.17, 5.787, -11.286], [0.158, 2.244, -11.286], [2.004, 5.96, -9.982], [-2.003, 10.096, -9.982], [-1.926, 2.112, -9.967], [-2.087, 5.918, -9.966], [-6.02, 6.021, -9.783], [2.023, 8.04, -8.62], [-2.022, 8.017, -8.619], [-2.007, 4.015, -8.442], [2.005, 4.045, -8.444], [-6.019, 3.984, -8.444], [0.001, 8.028, -7.181], [-3.979, 8.045, -7.104], [3.98, 8.011, -7.104], [-4.017, 4.001, -7.045], [0.003, 4.028, -7.045], [-0.0, 9.998, -5.681], [-4.009, 6.036, -5.673], [-4.014, 10.034, -5.668], [-0.005, 1.993, -5.673], [0.0, 6.058, -5.681], [2.007, 6.021, -4.257], [-2.007, 2.007, -4.257], [-2.007, 6.021, -4.257], [-2.007, 10.034, -4.257], [-6.021, 6.021, -4.257], [2.007, 8.028, -2.838], [-2.007, 4.014, -2.838], [-2.007, 8.028, -2.838], [-6.021, 4.014, -2.838], [2.007, 4.014, -2.838], [-4.014, 8.028, -1.419], [4.014, 8.028, -1.419], [0.0, 4.014, -1.419], [0.0, 8.028, -1.419], [-4.014, 4.014, -1.419], [-4.014, 10.034, 0.0], [0.0, 2.007, 0.0], [0.0, 6.021, 0.0], [-4.014, 2.007, 0.0], [-4.014, 6.021, 0.0], [-2.007, 6.021, 1.419], [-2.007, 10.034, 1.419], [-6.021, 6.021, 1.419], [2.007, 6.021, 1.419], [-2.007, 2.007, 1.419], [-2.007, 8.028, 2.838], [-6.021, 4.014, 2.838], [2.007, 4.014, 2.838], [2.007, 8.028, 2.838], [-2.007, 4.014, 2.838], [0.0, 4.014, 4.257], [0.0, 8.028, 4.257], [-4.014, 4.014, 4.257], [-4.014, 8.028, 4.257], [0.0, 0.0, 4.257], [-0.018, 6.022, 5.679], [-4.006, 2.013, 5.68], [-4.016, 6.009, 5.674], [-3.966, 10.035, 5.67], [0.024, 2.005, 5.705], [2.032, 6.002, 7.026], [-2.008, 2.045, 7.101], [-2.031, 5.99, 7.113], [-1.972, 10.053, 7.132], [-5.984, 5.985, 7.142], [2.051, 8.008, 8.412], [-2.121, 8.014, 8.512], [2.0, 4.033, 8.488], [-5.897, 3.997, 8.622], [-1.95, 4.019, 8.609], [-0.016, 7.757, 9.672], [0.019, 0.063, 9.888], [-4.129, 8.17, 10.01], [0.101, 3.976, 10.037], [-3.876, 4.126, 10.14], [-4.236, 10.239, 11.343], [0.172, 1.939, 11.392], [-0.081, 5.995, 11.466], [-4.119, 6.219, 11.521], [0.216, 9.151, 11.58], [-3.501, 3.014, 11.57], [1.778, 7.576, 13.233], [-6.104, 5.052, 13.321], [-2.107, 6.206, 13.482], [-3.503, 3.547, 13.44], [-3.521, 10.291, 13.812], [-0.759, 2.175, 13.886], [-4.757, 7.533, 13.868], [0.551, 4.958, 13.939], [-5.518, 3.011, 13.952], [-0.18, 0.192, 13.937], [-0.783, 8.882, 13.961], [-1.514, 4.234, 13.979], [-2.76, 8.224, 14.01], [2.519, 5.6, 14.075], [-2.733, 1.549, 14.108], [1.26, 2.892, 14.092], [-4.077, 5.471, 14.14], [-0.094, 6.948, 14.153], [-4.812, 7.608, 16.067], [-2.1, 6.248, 16.047], [-3.423, 10.218, 16.099], [-3.455, 3.519, 16.109], [0.553, 4.845, 16.108], [-0.772, 2.26, 16.13], [-6.15, 4.906, 16.075], [-0.802, 8.951, 16.164], [1.882, 7.587, 16.099], [-5.46, 2.97, 16.325], [-0.134, 0.199, 16.283], [-1.517, 4.263, 16.321], [2.55, 5.635, 16.32], [-4.112, 5.542, 16.308], [-2.76, 1.522, 16.356], [-2.787, 8.194, 16.344], [1.258, 2.84, 16.379], [-0.094, 6.912, 16.352], [-4.792, 7.581, 18.096], [-2.117, 6.236, 18.11], [0.557, 4.891, 18.102], [-6.136, 4.894, 18.116], [-3.456, 3.555, 18.13], [-0.774, 2.225, 18.113], [-3.449, 10.252, 18.099], [-0.79, 8.925, 18.126], [1.902, 7.581, 18.131], [-2.786, 8.246, 19.346], [-0.11, 6.904, 19.358], [2.57, 5.568, 19.346], [-4.12, 5.57, 19.349], [-1.448, 4.23, 19.349], [1.232, 2.892, 19.352], [-5.463, 2.895, 19.35], [-2.786, 1.556, 19.36], [-0.109, 0.219, 19.347], [-4.792, 7.583, 21.094], [-2.115, 6.239, 21.096], [0.562, 4.891, 21.096], [-6.132, 4.901, 21.093], [-3.449, 3.554, 21.103], [-0.78, 2.231, 21.104], [-3.45, 10.243, 21.098], [-0.781, 8.92, 21.102], [1.899, 7.577, 21.098], [-2.783, 8.239, 21.391], [-0.106, 6.906, 21.395], [2.564, 5.574, 21.39], [-4.124, 5.568, 21.387], [-1.448, 4.238, 21.394], [1.233, 2.888, 21.395], [-5.462, 2.9, 21.395], [-2.784, 1.549, 21.403], [-0.108, 0.216, 21.39], [-4.788, 7.581, 23.424], [-2.117, 6.237, 23.428], [0.561, 4.893, 23.424], [-6.132, 4.898, 23.428], [-3.447, 3.558, 23.429], [-0.78, 2.228, 23.433], [-3.453, 10.245, 23.431], [-0.781, 8.917, 23.428], [1.904, 7.577, 23.432], [-2.78, 8.238, 23.724], [-0.104, 6.906, 23.721], [2.56, 5.572, 23.726], [-4.129, 5.565, 23.72], [-1.445, 4.238, 23.724], [1.236, 2.888, 23.726], [-5.459, 2.9, 23.728], [-2.788, 1.546, 23.73], [-0.105, 0.216, 23.723], [-4.79, 7.577, 25.465], [-2.116, 6.236, 25.472], [0.562, 4.896, 25.467], [-6.128, 4.898, 25.476], [-3.452, 3.559, 25.472], [-0.777, 2.22, 25.471], [-3.454, 10.253, 25.47], [-0.777, 8.915, 25.472], [1.899, 7.574, 25.478], [-2.782, 8.239, 26.689], [-0.105, 6.908, 26.712], [2.564, 5.571, 26.714], [-4.124, 5.565, 26.712], [-1.448, 4.234, 26.69], [1.235, 2.888, 26.714], [-5.449, 2.896, 26.716], [-2.794, 1.55, 26.717], [-0.107, 0.216, 26.712]]}}], "notes_on_the_results": {"notes": ["in cell 1 the two interfaces together are rich in the semiconductor's anions, as the search could choose among a face's endings and add atoms; a real contact with fewer to draw on could have another barrier", "the chemical potentials given are in the middle of the range that the two crystals allow; the search could add or remove atoms at those, as if from a reservoir, and the interface energy includes what that gained; had the two crystals been their only source, with pure elements left over, the same cells would give about 2.7 J/m², or less if those elements reacted in turn"]}, "run_times": ["structure search with the learned potential PET-MAD, 3 runs (197 to 230 atoms): 652 to 1,223 s each on 16 vCPUs (AMD EPYC, Intel Xeon).", "r²SCAN relaxation in our DFT code (230 atoms): 747 s on 16 vCPUs (AMD EPYC).", "r²SCAN single point in our DFT code (230 atoms): 744 s on 60 vCPUs (AMD EPYC)."]}